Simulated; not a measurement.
{"formula": "SrCoI4", "space_group": "I4_1/amd", "property": "electric field gradients and quadrupole couplings", "method": {"name": "r²SCAN+U+rVV10 (U = 2.3 eV on Co)", "program": "dft", "known_error": "In our tests on 74 crystals, none a known magnet or with a U, 83 quadrupole couplings lay typically 10% from the measured ones, but small ones can be far off, and in four salts with nearly degenerate d orbitals Fe's Mössbauer splittings were mostly 1.6 to 3 times too large."}, "notes": ["The gradients are for atoms at rest. Vzz is the tensor's principal value of largest size. A coupling is the size of eQVzz/h, for the isotope's tabulated quadrupole moment Q (Stone, IAEA, INDC(NDS)-0833, 2021).", "Spin–orbit coupling is left out, which can move the gradients at and beside I. In our tests it moved some heavy elements' by next to nothing, and Bi's in Bi₂Se₃ by over half.", "The gradients are those of the magnetic state, whose order, uneven filling of the orbitals or slight distortion can give a site a gradient or an asymmetry that the structure's symmetry forbids. Where it makes a site's atoms differ, the largest is given. An NQR line leaves out the hyperfine field of that order, which would split it.", "The remaining notes are on the crystal's structure and ground state.", "In our tests on five chlorides and bromides, the gap in r²SCAN with a U was up to 1.5 eV too narrow.", "With spin–orbit coupling a gap in r²SCAN+U+rVV10 is usually too narrow, so it needn't be nearer the real one than the gap without.", "r²SCAN+U+rVV10 can choose the wrong magnetic order, or give one to a crystal that really has none."], "caution": "The crystal's structure or ground state is in some doubt; see the notes after the results.", "structure": {"origin_choice": 2, "cell": {"a": 10.458, "c": 9.225}, "sites": [["Sr", "4a", 0, 0.75, 0.125], ["Co", "4b", 0, 0.25, 0.375], ["I", "16h", 0, 0.0635, 0.1902]], "relaxed_in": "r²SCAN+U+rVV10 (U = 2.3 eV on Co)", "starting_structure": "a guess, made by putting other elements into a known structure and scaling its cell"}, "values": {"sites": {"Sr": {"Vzz_1e21_V_per_m2": 0.149, "asymmetry": 0.0, "isotope": "87Sr", "quadrupole_coupling_size_MHz": 1.1, "highest_NQR_line_MHz": 0.183}, "Co": {"Vzz_1e21_V_per_m2": -1.94, "asymmetry": 0.0, "isotope": "59Co", "quadrupole_coupling_size_MHz": 19.7, "highest_NQR_line_MHz": 4.23}, "I": {"Vzz_1e21_V_per_m2": 27.4, "asymmetry": 0.61, "Vzz_axis": "towards a neighbouring Co", "isotope": "127I", "quadrupole_coupling_size_MHz": 455, "highest_NQR_line_MHz": 129}}}, "ground_state": {"method": "r²SCAN+U+rVV10", "program": "dft", "energy_above_hull_meV_per_atom": 62, "magnetic_order": "antiferromagnetic"}, "notes_on_the_results": {"notes": ["By Löwdin's projections, I's p orbital along the axis of Vzz holds 1.70 electrons, and the two across it 1.87 each on average. These counts move charge from anions to cations, so they compare only between sites with like neighbours, and to about 0.03 electron. In our tests an imbalance of under 0.2 electron followed the gradient poorly.", "The remaining notes are on the crystal's structure and ground state.", "The electrons with a U may settle in several states, and this is the lowest that a search found in this cell."]}, "run_times": {"this_property": ["r²SCAN+U+rVV10 single point with electric field gradients (12 atoms, 72 k-points, spin-polarised): 2.8 min on 4 vCPUs (Intel Xeon).", "r²SCAN+U+rVV10 single point (12 atoms, 72 k-points, spin-polarised): 2.9 min on 4 vCPUs (Intel Xeon).", "Together these used 23 vCPU-minutes."]}}